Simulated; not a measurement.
{"formula": "BiCd4O(BO3)3", "space_group": "Cm", "property": "electronic permittivity and Born charges", "method": {"name": "HSE06 perturbation theory, with the ions held, on the structure from r²SCAN", "program": "dft", "known_error": "In our tests of HSE06 on 19 crystals without moments, the electronic permittivity was typically 2% from the measured one, and at worst 35% too low."}, "notes": ["The indices and the reflectance, at normal incidence, hold well below the gap and above the vibrations, and the polarisability is by Clausius and Mossotti's relation. A single permittivity is a mean over directions, and the single index and the reflectance follow from the mean electronic permittivity. The principal indices are listed lowest first, and the birefringence is their spread.", "Tensors have x along a and y in the plane of a and b, and a Born tensor is that of the atom at its site's listed position, with a row for each direction of the field. An element's sites are numbered in the structure's order.", "The values leave out spin–orbit coupling."], "caution": "Some of these results are doubtful; see the notes after them.", "structure": {"cell": {"a": 8.003, "b": 15.795, "c": 3.533, "beta": 99.86}, "sites": [["Bi", "2a", 0.0052, 0, -0.0053], ["Cd", "4b", 0.1482, 0.3854, 0.3417], ["Cd", "4b", 0.272, 0.1814, 0.6478], ["B", "2a", 0.3859, 0, 0.719], ["B", "4b", 0.4583, 0.3012, 0.0948], ["O", "2a", 0.213, 0, 0.5936], ["O", "2a", 0.8183, 0, 0.4242], ["O", "4b", 0.098, 0.1464, 0.0827], ["O", "4b", 0.3008, 0.3229, 0.898], ["O", "4b", 0.4785, 0.2298, 0.3165], ["O", "4b", 0.4696, 0.0763, 0.7789]], "relaxed_in": "r²SCAN", "starting_structure": "a measured one from the Crystallography Open Database"}, "values": {"electronic_permittivity": 3.78, "refractive_index": 1.94, "principal_refractive_indices": [1.923, 1.945, 1.96], "birefringence": 0.037, "reflectance_below_the_gap": 0.103, "electronic_polarisability_Å3_per_formula_unit": 25.2, "electronic_permittivity_tensor": [[3.81, 0, 0.06], [0, 3.78, 0], [0.06, 0, 3.73]], "born_charges_e": [{"site": "Bi", "mean": 4.43, "tensor": [[3.83, 0, -0.39], [0, 4.04, 0], [-0.31, 0, 5.43]]}, {"site": "Cd1", "mean": 2.53, "tensor": [[2.66, 0.32, 0.04], [0.17, 2.45, 0.03], [0.07, 0.09, 2.49]]}, {"site": "Cd2", "mean": 2.52, "tensor": [[2.54, 0.14, 0.02], [0.24, 2.55, 0.07], [-0.03, 0.04, 2.47]]}, {"site": "B1", "mean": 2.26, "tensor": [[3.3, 0, 0.96], [0, 3.14, 0], [0.72, 0, 0.33]]}, {"site": "B2", "mean": 2.04, "tensor": [[2.36, 0.53, 0.55], [0.74, 2.33, -0.93], [0.59, -0.88, 1.42]]}, {"site": "O1", "mean": -2.44, "tensor": [[-3.64, 0, -0.38], [0, -1.33, 0], [-0.22, 0, -2.34]]}, {"site": "O2", "mean": -2.45, "tensor": [[-2.56, 0, 0.13], [0, -1.49, 0], [0.06, 0, -3.3]]}, {"site": "O3", "mean": -2.06, "tensor": [[-2.09, 0.2, 0.01], [0.12, -2.72, -0.32], [0, -0.24, -1.38]]}, {"site": "O4", "mean": -1.95, "tensor": [[-2.13, 0.11, -0.45], [0.19, -1.88, 0.07], [-0.5, 0.01, -1.85]]}, {"site": "O5", "mean": -1.98, "tensor": [[-1.65, -0.02, -0.07], [-0.18, -2.49, 0.68], [-0.06, 0.6, -1.79]]}, {"site": "O6", "mean": -2.0, "tensor": [[-2.16, -0.57, -0.26], [-0.38, -2.42, -0.11], [-0.19, -0.09, -1.41]]}]}, "ground_state": {"method": "r²SCAN", "program": "dft", "energy_above_hull_meV_per_atom": 3, "magnetic_order": "none"}, "notes_on_the_results": {"notes": ["The structure's stability wasn't tested in HSE06. In r²SCAN a vibration at Γ is imaginary, at 46i cm⁻¹.", "The remaining notes are on the crystal's structure and ground state.", "Without spin–orbit coupling, a wide gap in r²SCAN of an oxide of Bi is typically within about 10% of the measured edge of absorption."]}, "run_times": {"this_property": ["HSE06 single point (18 atoms, 10 k-points): 11 s on 16 vCPUs (AMD EPYC).", "HSE06 DFPT permittivity and Born charges with their ground state (18 atoms, 10 k-points, further k-points of its own for the field's response): 46 s on 16 vCPUs (AMD EPYC).", "Together these used 15 vCPU-minutes."]}}